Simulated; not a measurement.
{"series": "cyclo[CCCH2CH2CCHCH2CH2]* → cyclo[CCCH2CH2CCCH2CH2]* + H*, on the clean faces of conductors", "what_changes": "the face", "about": "These values are gathered from the members' own records, and the series may have further members that aren't given here. A pair of members is compared in the methods that have both. The methods disagree on it if two put it in opposite orders, each by more than any stated margin, and it's otherwise too close to tell if one is within that margin. Signs are counted likewise. A percentage is null where the mean size is within the margin. Agreement between methods doesn't show that they're right.", "quantities": [{"quantity": "the reaction's energy, in eV", "methods_and_checks": ["Plane-wave PAW DFT. rev-vdW-DF2 made the structures and vibrations, from starts that learned potentials proposed, and r²SCAN+rVV10, optB88-vdW and RPBE are single points on those structures. optB88-vdW is close kin to rev-vdW-DF2, so their agreement shows little, and RPBE has no dispersion, so it binds large fragments too weakly. A star marks what is adsorbed. Each fragment is alone in its cell on a clean face, where a film that grows is crowded and rough. Energies are electronic, with no zero-point energy unless they say so. Against 9 binding energies of H, O and small molecules on Ru, Rh and Ir, derived from measurements, the mean absolute error was 0.33 eV (29% of the mean size) in rev-vdW-DF2, 0.49 (43%) in r²SCAN+rVV10, 0.33 (29%) in optB88-vdW and 0.29 (25%) in RPBE. In rev-vdW-DF2, all of them were too strong. RPBE's error is mostly that of NH₃ and two alkanes, which it binds too weakly or not at all. In rev-vdW-DF2, 7 differences between them of over 0.2 eV (0.61 on average) were 25% off, and 100% had the right sign. So rev-vdW-DF2 missed our pass mark (0.2 eV and 25%, with differences under 50% off and 85% right in sign). Trends between faces are barely tested. No measured case had a halogen, a precursor or a large ligand, or was on Mo or a compound."], "members": [{"member": "Ir(100)", "rev-vdW-DF2": -0.57, "r²SCAN+rVV10": -0.53, "optB88-vdW": -0.5, "RPBE": -0.44}, {"member": "Ir(211)", "rev-vdW-DF2": 0.1, "r²SCAN+rVV10": -0.05, "optB88-vdW": 0.26, "RPBE": 0.68}], "agreement": {"margin": 0.05, "all methods but RPBE": {"on_each_member's_sign": {"agree": 1, "disagree": 0, "too_close_to_tell": 1}, "on_each_pair's_order": {"agree": 1, "disagree": 0}}, "all methods": {"on_each_member's_sign": {"agree": 1, "disagree": 0, "too_close_to_tell": 1}, "on_each_pair's_order": {"agree": 1, "disagree": 0}}, "r²SCAN+rVV10 against rev-vdW-DF2": {"on_each_member's_sign": {"agree": 1, "disagree": 0, "too_close_to_tell": 1}, "on_each_pair's_order": {"agree": 1, "disagree": 0}, "mean_difference": -0.055, "mean_absolute_difference_as_percent_of_the_mean_size": 28.4, "mean_absolute_difference_in_changes_between_members_as_percent_of_their_mean_size": 28.4}, "optB88-vdW against rev-vdW-DF2": {"on_each_member's_sign": {"agree": 2, "disagree": 0}, "on_each_pair's_order": {"agree": 1, "disagree": 0}, "mean_difference": 0.115, "mean_absolute_difference_as_percent_of_the_mean_size": 34.3, "mean_absolute_difference_in_changes_between_members_as_percent_of_their_mean_size": 13.4}, "RPBE against rev-vdW-DF2": {"on_each_member's_sign": {"agree": 2, "disagree": 0}, "on_each_pair's_order": {"agree": 1, "disagree": 0}, "mean_difference": 0.355, "mean_absolute_difference_as_percent_of_the_mean_size": 106.0, "mean_absolute_difference_in_changes_between_members_as_percent_of_their_mean_size": 67.2}}}, {"quantity": "the barrier, as the rise from the reactants to the highest of them, the top and the products, in eV", "methods_and_checks": ["Plane-wave PAW DFT. rev-vdW-DF2 made the structures and vibrations, from starts that learned potentials proposed, and r²SCAN+rVV10, optB88-vdW and RPBE are single points on those structures. optB88-vdW is close kin to rev-vdW-DF2, so their agreement shows little, and RPBE has no dispersion, so it binds large fragments too weakly. A star marks what is adsorbed. Each fragment is alone in its cell on a clean face, where a film that grows is crowded and rough. Energies are electronic, with no zero-point energy unless they say so. Against 15 barriers of small molecules on Ru, Rh, Ir and NiAl, derived from measurements (three are those of functionals that match molecular beams, one of them RPBE), the mean absolute error was 0.41 eV (46% of the mean size) in rev-vdW-DF2, 0.50 (55%) in r²SCAN+rVV10, 0.35 (39%) in optB88-vdW and 0.16 (18%) in RPBE. On average rev-vdW-DF2 put the 7 from the gas 0.56 eV (77%) too low, the 5 splittings on the surface 0.29 eV (31%) too low and the 3 recombinations 0.28 eV (22%) too high. In rev-vdW-DF2, 29 differences between them of over 0.2 eV (0.87 on average) were 58% off, and 86% had the right sign. So rev-vdW-DF2 missed our pass mark (0.2 eV and 25%, with differences under 50% off and 85% right in sign). RPBE met it. Trends between faces are barely tested. No measured case had a halogen, a precursor or a large ligand, or was on Mo or a silicide."], "members": [{"member": "Ir(100)", "rev-vdW-DF2": 0.11, "r²SCAN+rVV10": 0.2, "optB88-vdW": 0.18, "RPBE": 0.22}, {"member": "Ir(211)", "rev-vdW-DF2": 1.4, "r²SCAN+rVV10": 1.4, "optB88-vdW": 1.48, "RPBE": 1.44}], "agreement": {"margin": 0.05, "all methods but RPBE": {"on_each_member's_sign": {"agree": 2, "disagree": 0}, "on_each_pair's_order": {"agree": 1, "disagree": 0}}, "all methods": {"on_each_member's_sign": {"agree": 2, "disagree": 0}, "on_each_pair's_order": {"agree": 1, "disagree": 0}}, "r²SCAN+rVV10 against rev-vdW-DF2": {"on_each_member's_sign": {"agree": 2, "disagree": 0}, "on_each_pair's_order": {"agree": 1, "disagree": 0}, "mean_difference": 0.045, "mean_absolute_difference_as_percent_of_the_mean_size": 6.0, "mean_absolute_difference_in_changes_between_members_as_percent_of_their_mean_size": 7.0}, "optB88-vdW against rev-vdW-DF2": {"on_each_member's_sign": {"agree": 2, "disagree": 0}, "on_each_pair's_order": {"agree": 1, "disagree": 0}, "mean_difference": 0.075, "mean_absolute_difference_as_percent_of_the_mean_size": 9.9, "mean_absolute_difference_in_changes_between_members_as_percent_of_their_mean_size": 0.8}, "RPBE against rev-vdW-DF2": {"on_each_member's_sign": {"agree": 2, "disagree": 0}, "on_each_pair's_order": {"agree": 1, "disagree": 0}, "mean_difference": 0.075, "mean_absolute_difference_as_percent_of_the_mean_size": 9.9, "mean_absolute_difference_in_changes_between_members_as_percent_of_their_mean_size": 5.4}}}]}